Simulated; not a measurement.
{"property": "core-level binding energies and their shifts (XPS)", "surface": "amorphous InGaZnO₄ with 6.9 OH per nm²", "species": "SiH2I2 (diiodosilane), after a reaction on the surface. It is split into SiH2 (bonded to the surface's O), I (bonded to the surface's Zn) and I (bonded to the surface's In). Within the adsorbate 2 I–Si bonds opened. Within the slab 1 Ga–O, 1 In–O, 4 Zn–O and 1 O–H bonds opened and 1 Ga–O, 2 Zn–O and 1 O–H bonds formed.", "structure_from": "r²SCAN+rVV10 in our DFT code relaxed it, after a search with a learned potential. That search was for the whole adsorbate and met this product on the way, so other products may lie lower, and the barrier to it wasn't calculated. In that functional it lies at -3.65 eV from the clean slab and the free adsorbate.", "series": ["Core levels of the products of the adsorption of the disubstituted silanes, SiH2X2, on amorphous InGaZnO₄ with 6.9 OH per nm², changing the group X", "Core levels of the products of the adsorption of SiH2I2 on hydroxylated amorphous oxides, changing the oxide"], "slab": "The slab was cut from a glass that the learned potential PET-MAD-S 1.6 quenched from the melt, and that r²SCAN+rVV10 relaxed to zero stress. Its lower part is held, and carries three split water molecules. That potential placed the water, and annealed the slab, and r²SCAN+rVV10 then chose among several forms. Here its cell has 55 O, 12 Zn, 12 In, 12 Ga, 16 H, Si and 2 I in all, on 1.16 nm², which makes 0.86 of the added species per nm². This is one patch of 1.2 nm² of one glass, whose sites differ from each other and from other patches'. The clean face is metastable, as a rearranged form of a slab of 105 atoms lies about 0.4 eV lower in r²SCAN+rVV10.", "definition": "A binding energy is the energy that takes one electron out of that atom's core shell, with the other electrons relaxed and the nuclei held, as in the main line of an X-ray photoelectron spectrum (XPS). It counts from the clean face's vacuum level, with the substrate's own lines held where they are on the clean face, as spectra are aligned in practice. A measured spectrum counts from the sample's Fermi level, and so lies several eV lower, so it's the distances between the lines here, the substrate's included, that compare with one. A shift is this line less the other, so that a positive one is a higher binding energy. Its initial-state part is the change in the depth of the shell's Kohn–Sham level without a hole, and its final-state part is the rest, which is negative where the hole is better screened. Satellites, multiplets and vibrations are left out.", "method": "Plane-wave PAW DFT in VASP 6.6.1, in r²SCAN, HSE06 and PBEsol, all on that one structure, with a cutoff of 450 eV, real-space projectors, Gaussian smearing of 0.05 eV, the Γ point, and the Coulomb kernel cut off across the vacuum. The PAW files are O, Zn, In_d, Ga_d, H, Si_GW and I. Each energy is the difference of two self-consistent total energies, with and without the hole (ΔSCF). The hole is spherical and has no spin, and the rest of the core is frozen. The runs have no spin. The electron leaves the slab. Our own classical correction turns the thin slab, with a hole in every cell, into a thick solid with one hole. It treats the hole as a charge in a layered dielectric (after Komsa and Pasquarello, Phys. Rev. Lett. 110, 095505, 2013), whose permittivity is the slab's own answer to a field in r²SCAN. With a hole the bands' fillings are held, with few or no empty bands, so VASP's warnings of too few bands and of their order are expected. The energy is minimised until a step gains under 3 meV, or for at most 16 steps (twice, if those still gain over 30), in PBEsol from the ground state's orbitals, and then in each other functional from the last one's. That aims at the state which grows out of the ground state, though where the hole pulls an empty level down, electrons can drift into it. Charges are Bader's, from critic2, and count the hole's own. They're only a rough guide to a shift, since a hole makes its atom's basin swell, and the border between two atoms of one element moves easily. So a species' gain of Bader electrons overstates what the hole draws from the slab, most of all where its atom is bonded to the surface. A bond here is a distance within about 0.4 Å of the sum of two covalent radii. For H that is 0.3 Å, so a line's fragment may be named without an H that bridges to the surface.", "scale": "The calculation gives only differences, so each functional is made to match one measured line of each element, which no shift depends on: Si 2p3/2 at 107.1 eV in SiH4 gas (our estimate from the 107.3 eV that Ozaki et al., 2016 give for Si 2p, which we take for the doublet's centre); I 3d5/2 at 627.56 eV in HI gas (as given by Beach, 1985); In 3d5/2 at 443.9 eV from the Fermi level in indium (as given by the X-Ray Data Booklet), with HSE06 made to match r²SCAN on InMe3 gas instead; Zn 2p3/2 at 1021.8 eV from the Fermi level in zinc (as given by the X-Ray Data Booklet), with HSE06 made to match r²SCAN on ZnMe2 gas instead; O 1s at 539.9 eV in H2O gas (as given by Ozaki et al., 2016); Ga 2p3/2 at 1116.4 eV from the Fermi level in gallium (as given by the X-Ray Data Booklet), with HSE06 made to match r²SCAN on GaMe3 gas instead. ", "known_errors": "Our lab check was on OH, water and small molecules on oxides, half of them on TiO₂. r²SCAN missed 14 measured shifts between two lines of one element in one sample by 0.30 eV on average, or 11% of their mean size (HSE06 by 0.31 eV and PBEsol by 0.29 eV), and by 1.1 at most, and had the right sign in 14 of the 14 of 0.2 eV or more. It missed 4 distances between lines of unlike elements by 0.34 eV on average, or 0.16% (HSE06 by 0.26 eV and PBEsol by 0.53 eV), and by 0.5 at most. That met our own marks. It had no case like this one, with such a species on this sort of substrate, so these values' errors may be larger. The scale of In, Zn and Ga is set in a metallic crystal, and carries over to other materials less well. On such scales r²SCAN's binding energies of gases were off from measurements by -0.1 to +0.1 eV for Sn, -1.2 to -0.3 eV for Ti, -1.1 to -0.3 eV for Cr, +0.3 to +0.4 eV for Fe and +0.2 to +0.9 eV for Co (at most 0.3%), and no other element was tested. A distance between such a line and another element's has that error too, and shifts between like compounds should be surer. On the molecules by which we chose the PAW files, r²SCAN's shifts differed on average from those of all-electron PySCF, whose whole core relaxes, by 0.18 eV for Si (7%; 6 molecules; 0.11 eV in the final-state part alone), 0.05 eV for I (1%; 3 molecules; 0.32 eV in the final-state part alone), 0.04 eV for In (2%; 3 molecules; 0.08 eV in the final-state part alone), 0.14 eV for Zn (6%; 3 molecules; 0.29 eV in the final-state part alone), 0.03 eV for O (2%; 8 molecules; 0.05 eV in the final-state part alone) and 0.04 eV for Ga (2%; 4 molecules; 0.29 eV in the final-state part alone). In tests on a few insulators and semiconductors, a line moved by 0.03 eV on average and 0.16 at most with the holes twice as far apart, at the same coverage (21 holes, in PBEsol); by 0.03 eV on average and 0.10 at most with a thicker slab (9 holes, in PBEsol); by 0.01 eV on average and 0.08 at most with a finer k-mesh (15 holes, in PBEsol); by 0.03 eV on average and 0.13 at most with a cutoff of 600 eV and exact projectors (9 holes, in r²SCAN). Between our thin slabs of one compound, the distance of the substrate's own lines from each other varies by up to about 0.4 eV (0.7 in SrTiO₃). No shift of a surface species from a free molecule was checked against measurements, and such a one also has the error of the face's vacuum level. The lines are for this coverage, and include the field of the species in the other cells. In three PBEsol tests outside metals, a quarter of the coverage moved a line by 0.14 to 0.37 eV, or 14 to 27% of the species' change to the vacuum level. A line also depends on its structure: bonds 0.02 Å shorter moved one molecule's Hf 4f by 0.22 eV.", "not_calculated": "The lines of 7 further sorts of atom in or beside the species.", "substrate": {"about": "Its own lines are of a hole on one atom near the clean slab's middle, which is only 5 Å under its outermost atoms, moved by their initial-state shifts to the mean of that element's atoms there.", "binding_energy_eV": {"In 3d5/2": {"r²SCAN": 448.97, "HSE06": 449.05, "PBEsol": 448.82}, "Ga 2p3/2": {"r²SCAN": 1121.72, "HSE06": 1121.84, "PBEsol": 1121.49}, "Zn 2p3/2": {"r²SCAN": 1025.85, "HSE06": 1025.97, "PBEsol": 1025.75}, "O 1s": {"r²SCAN": 534.55, "HSE06": 534.54, "PBEsol": 534.64}}, "standard_deviation_of_those_atoms'_levels_in_r²SCAN_eV": {"In": 0.35, "Ga": 0.36, "Zn": 0.21, "O": 0.43}, "electronic_permittivity_in_the_slab's_middle_in_r²SCAN": 4.0, "change_of_the_vacuum_level_from_the_clean_face's_in_r²SCAN_eV": 1.06}, "lines": [{"line": "Si 2p3/2", "atom": "Si1", "which_is": "Si in SiH2, bonded to 2 H, and to 2 O of the surface", "atoms_like_it_with_itself": 1, "bond_lengths_ang": {"H": [1.48, 1.49], "surface O": [1.61, 1.68]}, "height_over_the_clean_face's_outermost_heavy_atom_ang": 0.8, "binding_energy_eV": {"r²SCAN": 105.9, "HSE06": 105.97, "PBEsol": 105.76}, "shifts": [{"from": "free SiH2I2's Si bonded to 2 H and 2 I", "eV": {"r²SCAN": -2.12, "HSE06": -2.1, "PBEsol": -2.21}, "initial-state_part_in_r²SCAN_eV": -1.74, "final-state_part_in_r²SCAN_eV": -0.38}], "in_r²SCAN": {"bader_charge_without_and_with_the_hole_e": [2.92, 2.54], "species'_gain_of_bader_electrons_with_the_hole": 0.39, "correction_for_the_hole's_images_already_included_eV": 2.94}}, {"line": "I 3d5/2", "atom": "I2", "which_is": "I, bonded to In of the surface", "atoms_like_it_with_itself": 1, "bond_lengths_ang": {"surface In": [2.74]}, "hydrogen_bonds": ["accepted from O, 2.94 Å from the H", "accepted from O, 2.87 Å from the H"], "height_over_the_clean_face's_outermost_heavy_atom_ang": 0.9, "binding_energy_eV": {"r²SCAN": 624.48, "HSE06": 624.54, "PBEsol": 624.51}, "shifts": [{"from": "free SiH2I2's I bonded to Si", "eV": {"r²SCAN": -2.16, "HSE06": -2.1, "PBEsol": -2.14}, "initial-state_part_in_r²SCAN_eV": -0.86, "final-state_part_in_r²SCAN_eV": -1.3}], "in_r²SCAN": {"bader_charge_without_and_with_the_hole_e": [-0.48, 0.16], "species'_gain_of_bader_electrons_with_the_hole": 0.31, "correction_for_the_hole's_images_already_included_eV": 2.91}}, {"line": "I 3d5/2", "atom": "I3", "which_is": "I, bonded to Zn of the surface", "atoms_like_it_with_itself": 1, "bond_lengths_ang": {"surface Zn": [2.52]}, "hydrogen_bonds": ["accepted from O, 2.62 Å from the H"], "height_over_the_clean_face's_outermost_heavy_atom_ang": 1.4, "binding_energy_eV": {"r²SCAN": 623.86, "HSE06": 623.89, "PBEsol": 623.92}, "shifts": [{"from": "free SiH2I2's I bonded to Si", "eV": {"r²SCAN": -2.78, "HSE06": -2.76, "PBEsol": -2.73}, "initial-state_part_in_r²SCAN_eV": -1.64, "final-state_part_in_r²SCAN_eV": -1.14}], "in_r²SCAN": {"bader_charge_without_and_with_the_hole_e": [-0.51, 0.17], "species'_gain_of_bader_electrons_with_the_hole": 0.3, "correction_for_the_hole's_images_already_included_eV": 3.01}}, {"line": "In 3d5/2", "atom": "In4", "which_is": "surface In bonded to 4 O, and to I of the species", "atoms_like_it_with_itself": 1, "bond_lengths_ang": {"O": [2.05, 2.12, 2.12, 2.33], "species I": [2.74]}, "height_over_the_clean_face's_outermost_heavy_atom_ang": -0.7, "binding_energy_eV": {"r²SCAN": 449.73, "HSE06": 449.81, "PBEsol": 449.58}, "shifts": [{"from": "the substrate's own line", "eV": {"r²SCAN": 0.75, "HSE06": 0.76, "PBEsol": 0.76}, "initial-state_part_in_r²SCAN_eV": 0.65, "final-state_part_in_r²SCAN_eV": 0.1}], "in_r²SCAN": {"bader_charge_without_and_with_the_hole_e": [1.78, 2.14], "correction_for_the_hole's_images_already_included_eV": 2.81}}, {"line": "Zn 2p3/2", "atom": "Zn5", "which_is": "surface Zn bonded to 3 O, and to I of the species", "atoms_like_it_with_itself": 1, "bond_lengths_ang": {"O": [1.95, 2.0, 2.03], "species I": [2.52]}, "height_over_the_clean_face's_outermost_heavy_atom_ang": -0.8, "binding_energy_eV": {"r²SCAN": 1026.36, "HSE06": 1026.48, "PBEsol": 1026.26}, "shifts": [{"from": "the substrate's own line", "eV": {"r²SCAN": 0.51, "HSE06": 0.51, "PBEsol": 0.51}, "initial-state_part_in_r²SCAN_eV": 0.41, "final-state_part_in_r²SCAN_eV": 0.1}], "in_r²SCAN": {"bader_charge_without_and_with_the_hole_e": [1.17, 1.7], "correction_for_the_hole's_images_already_included_eV": 2.84}}, {"line": "O 1s", "atom": "O6", "which_is": "surface O bonded to H and Zn, and to Si of the species", "atoms_like_it_with_itself": 1, "bond_lengths_ang": {"H": [1.03], "Zn": [2.01], "species Si": [1.68]}, "hydrogen_bonds": ["donated to O, 1.54 Å from the H"], "height_over_the_clean_face's_outermost_heavy_atom_ang": 0.1, "binding_energy_eV": {"r²SCAN": 536.79, "HSE06": 536.78, "PBEsol": 536.76}, "shifts": [{"from": "the substrate's own line", "eV": {"r²SCAN": 2.25, "HSE06": 2.25, "PBEsol": 2.11}, "initial-state_part_in_r²SCAN_eV": 0.84, "final-state_part_in_r²SCAN_eV": 1.41}], "in_r²SCAN": {"bader_charge_without_and_with_the_hole_e": [-1.49, -0.89], "correction_for_the_hole's_images_already_included_eV": 2.86}}, {"line": "Ga 2p3/2", "atom": "Ga7", "which_is": "surface Ga bonded to 5 O", "atoms_like_it_with_itself": 1, "bond_lengths_ang": {"O": [1.86, 1.9, 1.98, 1.99, 1.99]}, "height_over_the_clean_face's_outermost_heavy_atom_ang": -4.4, "binding_energy_eV": {"r²SCAN": 1121.95, "HSE06": 1122.11, "PBEsol": 1121.73}, "shifts": [{"from": "the substrate's own line", "eV": {"r²SCAN": 0.23, "HSE06": 0.27, "PBEsol": 0.24}, "initial-state_part_in_r²SCAN_eV": 0.07, "final-state_part_in_r²SCAN_eV": 0.16}], "in_r²SCAN": {"bader_charge_without_and_with_the_hole_e": [1.93, 2.31], "correction_for_the_hole's_images_already_included_eV": 2.57}}], "agreement_of_the_functionals": {"shifts_whose_sign_they_agree_on": 7, "shifts_whose_sign_they_disagree_on": 0, "their_mean_span": "0.06 eV, or 4% of the shifts' mean size"}, "clean_face's_top_atoms'_binding_energies_in_r²SCAN_eV": ["O bonded to H, Ga and In, 2.7 Å deep: 535.99", "O bonded to H, Ga and In, 0.3 Å deep: 537.20", "Ga bonded to 4 O, 2.0 Å deep: 1121.90", "Ga bonded to 4 O, 2.5 Å deep: 1122.23", "Zn bonded to 4 O, 1.8 Å deep: 1026.25", "In bonded to 5 O, 1.4 Å deep: 449.67", "O bonded to H and Ga, 0.0 Å deep: 536.09", "O bonded to H and Ga, 0.4 Å deep: 536.46", "O bonded to H and 2 Zn, 1.8 Å deep: 536.45", "O bonded to H, In and Zn, 0.5 Å deep: 535.83", "Ga bonded to 5 O, 1.8 Å deep: 1122.26"], "structure": {"about": "In Å, with z along the outward normal. The atoms with lines are numbered, and the rest of the species and the slab's nearest atoms follow.", "cell_ang": [[10.829, 0.0, 0.0], [0.318, 10.751, 0.0], [0.0, 0.0, 24.0]], "atoms": ["Si1 0.00 0.00 0.00", "I2 3.86 0.96 0.10", "I3 2.40 -4.04 0.66", "In4 2.10 2.33 -1.49", "Zn5 1.74 -3.18 -1.61", "O6 -1.44 -0.50 -0.71", "Ga7 -3.74 -3.04 -5.13", "H -0.20 0.13 1.46", "H 1.00 -1.07 -0.29", "H -1.75 -1.47 -0.59", "O 0.35 1.37 -0.76", "O -3.71 -4.90 -5.10", "O -5.09 -2.01 -4.28", "O -0.01 -3.72 -2.28", "O -4.59 -2.82 -6.91", "O -2.11 -2.26 -5.95", "O -2.84 -2.78 -3.37", "O 2.76 -1.67 -2.43", "Zn -1.51 0.19 -2.60", "O 2.33 -4.64 -2.89", "O 1.71 1.58 -3.36", "O 1.09 4.16 -1.18", "O 3.93 3.67 -2.02", "H 3.31 -1.27 -1.73", "H 2.94 -5.27 -2.47", "O -2.29 -2.91 -0.57", "H 1.45 4.71 -0.45", "H 4.47 3.63 -1.23", "Ga -4.07 -1.45 -2.85", "H -0.70 2.24 -1.86", "H -4.99 -0.94 -0.74", "H -3.25 -2.75 -0.51", "Ga 0.28 -5.50 -2.65"]}, "run_times": ["the ground state of a slab in VASP, in PBEsol and then r²SCAN and then HSE06, with its answer to a field (110 atoms): 1,681 s on 16 vCPUs (AMD EPYC).", "a core hole of a slab in VASP, in PBEsol and then r²SCAN and then HSE06, 7 runs (110 atoms): 925 to 1,286 s each on 16 vCPUs (AMD EPYC)."]}